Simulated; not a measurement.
{"formula": "K2Sr3Mn2(P2O7)3", "space_group": "P2_1", "property": "magnetic ground state among collinear orders", "method": {"name": "r²SCAN+U (U = 1.7 eV on Mn)", "program": "dft", "known_error": "On oxides and halides with a U in our tests, it told rightly whether a magnet has a net moment or is an antiferromagnet in 158 of 184, missed measured ordered moments by 0.3 μB on average, and gave an order to 10 of 11 that really have none. Its competing phases and elements may have used any of our builds. Put on one zero, their energies agreed within 0.13 meV per atom in nine of ten, but about one magnetic run in fifty ended in another state."}, "notes": ["The moments are spins alone, and a site's is that within a sphere whose radius is about 0.4 of its atom's shortest bond.", "A label such as Mn1 counts that element's sites, in the structure's order.", "In our tests on oxides of divalent Mn or Ni, the gap in r²SCAN with a U was mostly too narrow, by up to 1.8 eV."], "caution": "Some of these results are doubtful; see the notes after them.", "values": {"magnetic_order": "antiferromagnetic", "kind_of_order_is_decided_in_this_method": true, "net_moment_μB_per_formula_unit": 0.0, "site_moments_μB": {"Mn1": [4.13, -4.13], "Mn2": [4.17, -4.17]}, "list_of_orders": [{"order": "the ground state's order (spins opposed in all of the Mn1–Mn1 pairs at 5.35 Å, half of the Mn2–Mn2 pairs at 6.70 Å, half of the Mn1–Mn1 pairs at 6.96 Å and all of the Mn1–Mn2 pairs at 7.19 Å)", "energy_meV_per_magnetic_atom": -2.1}, {"order": "spins opposed in all of the Mn1–Mn1 pairs at 5.35 Å, half of the Mn2–Mn2 pairs at 6.70 Å, half of the Mn1–Mn1 pairs at 6.96 Å and none of the Mn1–Mn2 pairs at 7.19 Å", "energy_meV_per_magnetic_atom": -2.1}, {"order": "spins opposed in none of the Mn1–Mn1 pairs at 5.35 Å, all of the Mn2–Mn2 pairs at 6.70 Å, all of the Mn1–Mn1 pairs at 6.96 Å and all of the Mn1–Mn2 pairs at 7.19 Å", "energy_meV_per_magnetic_atom": 0.0}, {"order": "parallel spins", "energy_meV_per_magnetic_atom": 0}]}, "structure": {"cell": {"a": 13.263, "b": 5.347, "c": 13.775, "beta": 99.91}, "sites": [["K", "2a", 0.0579, -0.007, 0.4154], ["K", "2a", 0.0667, 0.5442, 0.8962], ["Sr", "2a", 0.253, 0.9939, 0.1471], ["Sr", "2a", 0.2791, 0.547, 0.6641], ["Sr", "2a", 0.4897, 0.5131, 0.2479], ["Mn", "2a", 0.2695, 0.5388, 0.3807], ["Mn", "2a", 0.2855, 0.0043, 0.873], ["P", "2a", 0.0915, 0.5491, 0.1884], ["P", "2a", 0.0926, 0.0525, 0.7075], ["P", "2a", 0.3084, 0.4991, 0.0199], ["P", "2a", 0.3097, 0.0483, 0.5287], ["P", "2a", 0.4219, 0.0409, 0.3691], ["P", "2a", 0.4417, 0.5002, 0.8773], ["O", "2a", 0.0275, 0.067, 0.7982], ["O", "2a", 0.0272, 0.9502, 0.6162], ["O", "2a", 0.0946, 0.6993, 0.0959], ["O", "2a", 0.1152, 0.2732, 0.184], ["O", "2a", 0.1284, 0.3201, 0.6986], ["O", "2a", 0.1554, 0.6828, 0.2775], ["O", "2a", 0.1811, 0.8782, 0.7524], ["O", "2a", 0.25, 0.2669, 0.9773], ["O", "2a", 0.2467, 0.277, 0.4894], ["O", "2a", 0.2555, 0.803, 0.4962], ["O", "2a", 0.2586, 0.7402, 0.9777], ["O", "2a", 0.3259, 0.4965, 0.1309], ["O", "2a", 0.3421, 0.0615, 0.6387], ["O", "2a", 0.3516, 0.2463, 0.3176], ["O", "2a", 0.3796, 0.7855, 0.3325], ["O", "2a", 0.3793, 0.2847, 0.823], ["O", "2a", 0.3947, 0.7452, 0.8329], ["O", "2a", 0.4155, 0.0561, 0.4844], ["O", "2a", 0.4224, 0.4882, 0.9895], ["O", "2a", 0.4462, 0.9777, 0.1252], ["O", "2a", 0.4686, 0.582, 0.6421]], "relaxed_in": "r²SCAN+U (U = 1.7 eV on Mn)", "starting_structure": "a measured one from the Crystallography Open Database"}, "ground_state": {"method": "r²SCAN+U", "program": "dft", "energy_above_hull_meV_per_atom": 6}, "notes_on_the_results": {"notes": ["By their coarse meshes of k-points, the list's energies can be several meV off.", "Spins are opposed in all of the Mn1–Mn1 pairs at 5.35 Å and in all of the Mn2–Mn2 pairs at 5.35 Å. The spins form (012) layers 1.9 to 2.2 Å apart, two up and two down.", "This is the lowest state found from 20 collinear starts. The list's distances and energies, per Mn, are from rougher runs with fewer k-points, on the structure relaxed from parallel spins. With the full k-points, and relaxed only where that promised a gain, this state lies 2.1 meV per Mn below parallel spins. Relaxing this order promised next to no gain, so its structure is the one to which the parallel start relaxed. The list leaves out further states, from 0.0 up."]}}